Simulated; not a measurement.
{"formula": "Zn2VO4", "space_group": "C2/m", "property": "band gap", "method": {"name": "HSE06, without phonons or spin–orbit coupling", "program": "dft", "known_error": "In our tests on seven magnetic oxides of Ti or V, HSE06's gap was 0.9 to 2.2 eV wider than the measured one."}, "notes": ["The least direct gap is taken within one spin.", "HSE06's band edges were sought on its k-mesh, at points where the ground state's bands lie at or near their edges, and where its own levels pointed to a narrower gap. So a place that symmetry doesn't fix is usually taken from those bands, and is only rough.", "Excitations within a partly filled d shell can absorb light far below this gap.", "Coordinates of k are in the reciprocal axes of the conventional cell.", "The remaining notes are on the crystal's structure and ground state.", "r²SCAN+U can choose the wrong magnetic order, or give one to a crystal that really has none.", "A U can give moments to a compound with one d electron that really has none, as it does the metal SrVO₃, and VO₂, whose ions really pair."], "caution": "The crystal's structure or ground state is in some doubt; see the notes after the results.", "values": {"band_gap_eV": 2.84, "gap_type": "indirect", "valence_top_at": "near k = (0.91, 0.23, −0.38)", "conduction_bottom_at": "near k = (0.33, 0.33, −0.5)", "least_direct_gap_eV": 2.92, "least_direct_gap_at": "near k = (0.99, 0.24, −0.34)", "sizes_of_the_largest_moments_within_atomic_spheres_μB": {"V": 0.81}}, "structure": {"cell": {"a": 10.351, "b": 3.064, "c": 5.082, "beta": 114.78}, "sites": [["Zn", "4i", 0.3168, 0, 0.3391], ["V", "2a", 0, 0, 0], ["O", "4i", 0.1265, 0, 0.3917], ["O", "4i", 0.3902, 0, 0.0557]], "relaxed_in": "r²SCAN+U (U = 1 eV on V)", "starting_structure": "a calculated one from the Alexandria database"}, "ground_state": {"method": "r²SCAN+U", "program": "dft", "energy_above_hull_meV_per_atom": 73, "band_gap_eV": 1.25, "magnetic_order": "ferromagnetic"}, "notes_on_the_results": {"notes": ["Both edges belong to the majority spin.", "The remaining notes are on the crystal's structure and ground state.", "The crystal's relaxation moved far from the starting structure.", "Another structure of this formula, one from the Materials Project in space group Imma, lies 52 meV per atom below the crystal."]}, "run_times": {"this_property": ["HSE06 single point with band energies (7 atoms, 108 k-points, bands at 8 k-points, spin-polarised): 20 s on 16 vCPUs (AMD EPYC)."]}}